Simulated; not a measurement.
{"step": "ZrI2* + H* → ZrI* + HI*", "face": "ZrSi₂(021)", "about": "Part of a network of reactions for the thermal atomic layer deposition of ZrSi2 on itself. The slab was cut from the crystal at rev-vdW-DF2's lattice (a = 3.698, b = 14.789, c = 3.674 Å), and is 8.9 Å thick, with its lowest 56% of atoms held and Si outermost. In rev-vdW-DF2 it had the lowest surface energy, by only 2.8%, of 36 endings of 9 low-index faces that aren't polar, each in its smallest cell, at chemical potentials midway between those of the film's equilibria with its two neighbouring solids. In rev-vdW-DF2's tests of this slab with Cl, CO and an adatom, a finer k-mesh than the energies' moved an energy of adsorption by up to 0.02 eV (1.3%), a wider cell (where the site was the same) by 0.03 eV (2.3%), and more held layers by 0.10 eV (7.1%), where the percentages are of those energies' mean size. By rev-vdW-DF2's static energies this ending would take up more Si even at the film's Si-poor limit, so a lone fragment here binds to a face that would probably be partly covered.", "method": "Plane-wave PAW DFT in our DFT code. rev-vdW-DF2 made the structures and vibrations, from starts that learned potentials proposed, and r²SCAN+rVV10, optB88-vdW and RPBE are single points on those structures. optB88-vdW is close kin to rev-vdW-DF2, so their agreement shows little, and RPBE has no dispersion, so it binds large fragments too weakly. A star marks what is adsorbed. Each fragment is alone in its cell on a clean face, where a film that grows is crowded and rough. Energies are electronic, with no zero-point energy unless they say so. The slab is Zr18Si36, with its lowest 30 atoms held, in a cell of 0.92 nm² by 27.5 Å, with a dipole correction. Its k-mesh is 2×2 shifted for structures and 3×3 for energies, which are extrapolated from a Gaussian smearing of 0.2 eV. Each energy had a search for lower electronic states. rev-vdW-DF2's also tested for a magnet, and the other methods have spin only where it found one. Wavenumbers are with the slab held still, so by the reduced mass the stretch of a bond to one of its atoms is too low, by up to about half where that atom is much the lighter. Reactants and products are each at their lowest found, and apart, from runs that aren't among those timed here. Atoms count as bonded within 1.22 times the sum of their covalent radii plus 0.1 Å, and hollows of different stacking aren't told apart.", "search": "The learned potential PET-MAD began 36 scans and 80 guesses with the bonds half made, and refined the lowest. DFT tried 1 of the lowest paths, and a lower one may exist. Moves between sites and conformers are taken to be faster than the step. One calculator jumped between all these structures, which is the likely cause of any warning on its trajectory's energy.", "known_errors": ["Against 15 barriers of small molecules on Ru, Rh, Ir and NiAl, derived from measurements (three are those of functionals that match molecular beams, one of them RPBE), the mean absolute error was 0.41 eV (46% of the mean size) in rev-vdW-DF2, 0.50 (55%) in r²SCAN+rVV10, 0.35 (39%) in optB88-vdW and 0.16 (18%) in RPBE. On average rev-vdW-DF2 put the 7 from the gas 0.56 eV (77%) too low, the 5 splittings on the surface 0.29 eV (31%) too low and the 3 recombinations 0.28 eV (22%) too high. In rev-vdW-DF2, 29 differences between them of over 0.2 eV (0.87 on average) were 58% off, and 86% had the right sign. So rev-vdW-DF2 missed our pass mark (0.2 eV and 25%, with differences under 50% off and 85% right in sign). RPBE met it. Trends between faces are barely tested. No measured case had a halogen, a precursor or a large ligand, or was on Mo or a silicide.", "In all 26 whole reactions that were checked against tabulated enthalpies (of metal halides, carbonyls and RuO₄), all four methods put the way from the gaseous precursor to the film too far uphill, by a mean 1.6 to 1.9 eV a molecule (47% to 57% of the mean size). Their spread doesn't show this error, and how it's shared among the steps is unknown.", "A random 162 steps were searched again on PET-MAD alone, about three times as hard and from another seed. In rev-vdW-DF2 its top was over 0.1 eV lower (about 14% of a typical barrier) in 24, and that much higher in 11. Only 10 of the lower ones were converged saddles that lead to the products, and those were at most 0.5 eV lower.", "As a test of the program alone, VASP made r²SCAN+rVV10 single points on the same structures for 1099 steps of smaller fragments without spin. Its barriers differed from our DFT code's by a mean 0.004 eV (0.6% of their mean size), and by at most 0.03."], "outcome": "On the lowest proposed path DFT couldn't converge this step's saddle, so the barrier is only an estimate, which may be too high or too low. The top is no stationary point: DFT relaxed it with its reacting coordinates held where PET-MAD's path was highest, and with springs on any other bond within the adsorbate that was about to part. Its distances from the slab were held too, as a first relaxation slid away from that point or was otherwise unsound. ", "reaction_energy_eV": {"rev-vdW-DF2": 2.03, "r²SCAN+rVV10": 2.17, "optB88-vdW": 1.99, "RPBE": 1.73, "range": "0.44 eV, 22% of their mean size (0.18 eV without RPBE)", "signs": "agree"}, "in_rev-vdW-DF2": {"apart": {"ZrI2*": "Zr to 3 Si and 3 Zr; I to 1 Zr (×2)", "H*": "H to 1 Si and 1 Zr", "ZrI*": "Zr to 4 Si and 2 Zr", "HI*": "I to 1 Zr"}, "at_the_top": {"bonds_to_the_slab_Å": {"Zr1–Si(s)": [2.62, 2.63, 2.83, 3.17], "Zr1–Zr(s)": [3.11, 3.11, 3.84]}, "own_bonds_Å": {"Zr1–I3": 2.74, "I2–H4": 1.61}, "bader_charge_e": 0.76, "bader_charges_e": {"Zr1": 1.3, "I2": 0.06, "I3": -0.53, "H4": -0.07}, "work_function_eV": {"clean": 4.95, "with_it": 5.28}, "d_band_centre_of_the_bonded_atoms_when_clean_eV": 1.3, "largest_move_of_a_slab_atom_Å": 0.16, "wavenumbers_cm-1": "178i 174i 2 6 11 14 22 90 123 173 240 2294", "structure_Å": "Zr1 0.00 0.00 0.79; I2 2.04 3.19 5.42; I3 -0.43 0.29 3.49; H4 2.95 4.26 6.21; Si(s) 0.41 -0.27 -2.00; Zr(s) 2.70 -1.81 -1.25; Zr(s) -0.12 2.42 -1.16; Zr(s) -2.29 -0.80 -1.16; Si(s) 0.01 -2.35 -0.37; Si(s) 2.18 0.88 -0.38; Si(s) -2.55 1.71 0.03"}}, "notes": ["In RPBE the top lies below the reactants or the products, so the barrier is only the rise to the higher of those."], "run_times": ["a search for a fragment's poses with the learned potential PET-MAD (57 atoms): 291 s on 16 vCPUs (AMD EPYC).", "a search for a step's saddles with the learned potential PET-MAD (58 atoms): 3,026 s on 16 vCPUs (Intel Xeon).", "rev-vdW-DF2 search for a saddle and its ends in our DFT code, with the learned potential PET-MAD choosing the steps (58 atoms): 1,759 s on 16 vCPUs (Intel Xeon).", "rev-vdW-DF2 relaxation of a slab in our DFT code (54 atoms): 18 s on 16 vCPUs (AMD EPYC).", "rev-vdW-DF2 single point on a slab in our DFT code, with a search for lower electronic states, 3 runs (54 to 58 atoms): 10 to 563 s each on 16 vCPUs (AMD EPYC, Intel Xeon).", "r²SCAN+rVV10 single point on a slab in our DFT code, with a search for lower electronic states, 2 runs (54 to 58 atoms): 72 to 227 s each on 16 vCPUs (AMD EPYC, Intel Xeon).", "optB88-vdW single point on a slab in our DFT code, with a search for lower electronic states, 2 runs (54 to 58 atoms): 30 to 75 s each on 16 vCPUs (AMD EPYC, Intel Xeon).", "RPBE single point on a slab in our DFT code, with a search for lower electronic states, 2 runs (54 to 58 atoms): 31 to 42 s each on 16 vCPUs (AMD EPYC, Intel Xeon).", "rev-vdW-DF2 relaxation of a held top in our DFT code, with the learned potential PET-MAD choosing the steps (58 atoms): 70 s on 16 vCPUs (Intel Xeon).", "rev-vdW-DF2 force constants of an adsorbate by finite differences in our DFT code (58 atoms): 261 s on 16 vCPUs (Intel Xeon)."]}